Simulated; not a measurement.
{"film": "amorphous MgSiO₃", "gas": "H₂O", "method": "Plane-wave PAW DFT in VASP 6.6.1, at Γ, in fixed periodic cells with one neutral molecule or atom of the gas. The learned potential PET-MAD-S 1.6, with D3, proposed the sites and paths, and chose the optimiser's steps. Any structure here was then relaxed on r²SCAN+rVV10's own forces, with a cutoff of 400 eV and VASP's standard PAW datasets for most non-metals. Those settings also gave the vibrations, and leave multiple bonds such as N₂'s about 1% too long. Energies are single points at those structures, with more accurate datasets and a cutoff of 600 eV, in r²SCAN+rVV10, rev-vdW-DF2, PBE0-D3(BJ) and r²SCAN. The last lacks long-range dispersion, and any of them may prefer another site or path than the first's. Spin is assumed to be absent. Energies have no zero-point or thermal term, unless they say so.", "cells": "The film is modelled by 5 periodic cells, with no surface, which were chosen from 8 for a low energy and a wide gap. They were quenched from the melt, with springs to keep hot anions from pairing: 5 by the learned potential NEP89, under 1 GPa, at a median of about 9 K/ps. The learned potential PET-MAD-S 1.6 then annealed each briefly and kept whichever of 210 or more local disturbances lowered it, and r²SCAN+rVV10 relaxed it to zero stress. This case tried 5 of them, with their atoms relaxed again in VASP.", "check_against_measurements": "This case has no verdict of its own. r²SCAN+rVV10's medians, with zero-point energy, were compared with measurements by marks that were set beforehand. For He, Ne, H₂, O₂, Ar and N₂ in plain, melt-quenched amorphous SiO₂ they're 0.07 eV from silica glass's heats of solution on average, and five bind too strongly. That passes the mark of 0.1 eV, but is 64% of their mean size, so it shows little more than that they're small. SiO₂ of ordinary density that was built by bond switching does the same.", "known_errors": "These are in r²SCAN+rVV10, with percentages of the values' mean size. A case's cells scatter by 0.12 eV (33%) on average, as a standard deviation, so a median of five is itself rough. In cells of 22 films, nearly all of light elements, eight k-points, relaxing at the final settings, or single points in a second code (our DFT code) each moved the value by at most 0.006 eV (under 2%) on average, as did eight copies of the cell with one molecule, in the learned potential. A harder search from another seed found a site more than 0.05 eV lower in 1 of 30 cells, by 0.38 eV (57% of that one).", "film_alone": {"atoms_in_a_cell": {"Mg": 22, "O": 66, "Si": 22}, "density_g_per_cm3": 2.81, "median_gap_at_Γ_eV": {"r²SCAN+rVV10": 4.24, "rev-vdW-DF2": 3.65, "PBE0-D3(BJ)": 6.2, "r²SCAN": 4.34}}, "definitions": "A cell's energy of solution is that of moving one molecule or atom from the vacuum to the lowest site found in that cell, and is negative where it binds. The gas has to stay whole, with no new covalent bond, though it may bind to a metal's ion, and H₂O, NH₃, HF and H₂ to any cation. The potential relaxed it from dozens of starts in each cell, and r²SCAN+rVV10 from the lowest few of those. A real film also has rare sites that cells so small lack, which could hold the first of a gas more tightly. The gas's vibrations are harmonic, with the film held. One whose force constant is negative or under 0.05 eV/Å² is listed as soft, and is raised to that wherever it's used. The film's strain energy is that of its atoms as they stand, with the gas taken away, minus the relaxed film's. Two of the film's atoms count as bonded up to 0.33 Å beyond their covalent radii's sum, but not a metal to a metal, Si or Ge, nor two cations that only share an edge. A bond is listed as broken or made only if their distance also changes by more than 0.5 Å.", "cells_with_a_value": 5, "doubts": ["Some of these results are doubtful; see the notes after them."], "free_gas_in_r²SCAN+rVV10": {"bonds_Å": [0.964, 0.965], "wavenumbers_per_cm": [1610, 3790, 3910]}, "median_energy_of_solution_eV": {"r²SCAN+rVV10": -1.45, "rev-vdW-DF2": -1.2, "PBE0-D3(BJ)": -1.36, "r²SCAN": -1.23}, "methods_with_dispersion_agree": {"on_the_sign": true, "spread_eV": 0.25, "as_a_percent_of_r²SCAN+rVV10's": 17}, "r²SCAN+rVV10's_median_with_the_gas's_zero-point_energy_eV": -1.32, "by_cell": {"cell 1": {"energy_above_the_free_gas_eV": {"r²SCAN+rVV10": -1.4, "rev-vdW-DF2": -1.2, "PBE0-D3(BJ)": -1.31, "r²SCAN": -1.17}, "r²SCAN+rVV10": {"zero-point_energy_above_the_free_gas's_eV": 0.13, "gas's_wavenumbers_per_cm": [150, 280, 390, 580, 650, 770, 1650, 3450, 3540], "gas's_bonds_Å": [0.976, 0.985], "nearest_contacts_Å": "H···O 1.68, H···O 1.93, O···Mg 2.00, H···O 2.21, H···Si 2.65, H···Si 2.69", "gas's_Bader_charge": -0.03, "from_its_centre_to_the_untouched_film's_nearest_atom_Å": 2.22, "film's_largest_move_Å": "O 0.20", "film's_strain_energy_eV": 0.36, "film's_bonds_changed": "none", "gas's_atoms_from_its_centre_Å": "O -0.05 -0.04 0.02; H 0.82 0.19 0.44; H -0.05 0.46 -0.81", "film's_atoms_within_4_Å_of_that_centre": "Mg -1.52 -1.21 0.70; O -0.07 1.50 -2.14; O -0.19 -1.81 2.07; O 2.32 1.38 0.58; O 2.31 -1.36 0.97; O -2.76 0.50 -0.55; O -1.85 1.84 1.55; O 1.89 -1.74 -1.65; Si -2.53 1.93 0.11; O 0.54 3.22 -0.24; Si 1.33 -2.36 1.95; Si -0.33 3.03 -1.56; Si 1.81 2.87 0.72; O -2.67 -2.16 -0.59; Si -0.39 0.58 -3.43; Si 2.99 -1.80 -0.47; O -1.87 3.00 -0.96; O -1.70 -0.32 -3.27; Si 1.19 -1.98 -3.06; O 0.82 -0.49 -3.73; O -2.97 -1.35 2.18; Mg 3.71 0.26 1.28"}}, "cell 2": {"energy_above_the_free_gas_eV": {"r²SCAN+rVV10": -1.45, "rev-vdW-DF2": -1.32, "PBE0-D3(BJ)": -1.36, "r²SCAN": -1.23}, "r²SCAN+rVV10": {"zero-point_energy_above_the_free_gas's_eV": 0.13, "gas's_wavenumbers_per_cm": [130, 310, 340, 640, 790, 920, 1600, 3080, 3570], "gas's_bonds_Å": [0.977, 1.002], "nearest_contacts_Å": "H···O 1.73, H···O 1.77, O···Mg 2.04, H···Si 2.39, H···O 2.47, H···O 2.67", "gas's_Bader_charge": -0.04, "from_its_centre_to_the_untouched_film's_nearest_atom_Å": 2.52, "film's_largest_move_Å": "Mg 0.46", "film's_strain_energy_eV": 0.37, "film's_bonds_changed": "none", "gas's_atoms_from_its_centre_Å": "O -0.03 -0.06 0.01; H -0.03 0.41 -0.85; H 0.50 0.47 0.68", "film's_atoms_within_4_Å_of_that_centre": "Mg 0.84 -1.89 -0.17; O 1.66 0.60 1.97; O -0.13 0.52 -2.61; O -0.40 -0.99 2.47; O 1.42 -1.54 -1.95; Si 1.19 -0.77 2.60; O 1.82 -1.99 1.61; Si 0.66 -0.81 -3.14; Mg -2.29 -0.86 2.26; O -2.23 -2.25 -1.41; O 1.47 2.42 -2.00; O -0.12 -3.56 -0.08; O -1.73 2.03 2.45; Si 0.21 2.08 -2.99; O -2.21 -2.75 1.14; Si -1.68 -3.31 -0.34"}}, "cell 3": {"energy_above_the_free_gas_eV": {"r²SCAN+rVV10": -0.91, "rev-vdW-DF2": -0.72, "PBE0-D3(BJ)": -0.81, "r²SCAN": -0.68}, "r²SCAN+rVV10": {"zero-point_energy_above_the_free_gas's_eV": 0.14, "gas's_wavenumbers_per_cm": [220, 250, 370, 570, 730, 890, 1640, 3330, 3630], "gas's_bonds_Å": [0.977, 0.99], "nearest_contacts_Å": "H···O 1.79, O···Mg 2.15, O···Mg 2.22, H···O 2.39, H···O 2.45, H···O 2.53", "gas's_Bader_charge": -0.03, "from_its_centre_to_the_untouched_film's_nearest_atom_Å": 2.4, "film's_largest_move_Å": "Mg 0.21", "film's_strain_energy_eV": 0.44, "film's_bonds_changed": "none", "gas's_atoms_from_its_centre_Å": "O 0.06 -0.02 -0.02; H -0.58 -0.54 0.50; H -0.37 0.86 -0.15", "film's_atoms_within_4_Å_of_that_centre": "Mg 1.81 0.24 1.21; Mg -0.15 -0.59 -2.15; O 0.41 0.28 2.58; O -1.10 2.17 -1.12; O -2.04 -0.16 -1.78; O 0.96 1.10 -2.29; O 0.50 -2.38 -1.56; O 2.43 -1.55 0.76; O 2.48 1.83 0.26; Si -2.52 1.34 -1.47; O -1.40 -1.77 2.37; Si -0.06 -1.20 3.07; Si 0.09 2.43 -2.23; O -3.38 1.32 -0.09; O 3.47 -0.04 -1.14; Mg 2.31 -2.84 -0.93; O 1.10 -2.36 2.85; Mg 1.67 3.55 0.18; Si -0.69 -3.45 -1.82; Mg 0.50 2.17 3.30"}}, "cell 4": {"energy_above_the_free_gas_eV": {"r²SCAN+rVV10": -1.57, "rev-vdW-DF2": -1.31, "PBE0-D3(BJ)": -1.49, "r²SCAN": -1.34}, "r²SCAN+rVV10": {"zero-point_energy_above_the_free_gas's_eV": 0.14, "gas's_wavenumbers_per_cm": [190, 250, 330, 620, 750, 830, 1670, 3350, 3510], "gas's_bonds_Å": [0.982, 0.989], "nearest_contacts_Å": "H···O 1.81, H···O 1.88, O···Mg 2.12, H···O 2.60, H···O 2.63, O···Mg 2.75", "gas's_Bader_charge": -0.03, "from_its_centre_to_the_untouched_film's_nearest_atom_Å": 2.45, "film's_largest_move_Å": "Mg 0.74", "film's_strain_energy_eV": 0.37, "film's_bonds_changed": {"broken": {"Mg–O": 1}, "made": {"Mg–O": 1}}, "gas's_atoms_from_its_centre_Å": "O 0.06 -0.02 0.03; H -0.75 -0.56 -0.11; H -0.16 0.85 -0.40", "film's_atoms_within_4_Å_of_that_centre": "Mg 1.89 -0.96 -0.47; O -0.62 2.56 -0.76; Mg -0.58 1.36 2.32; O -2.45 -1.30 0.18; O -2.26 1.09 1.27; O 0.71 -2.60 -0.81; O 2.69 0.87 0.06; O 1.51 0.73 2.41; O 1.75 0.11 -2.51; O -0.74 -0.76 -2.89; O 1.26 -2.02 2.21; Si -3.29 -0.04 0.80; Si 1.15 -0.70 3.22; Si 2.90 1.09 1.64; O -0.37 -0.30 3.50; O 0.21 3.18 1.64; Si 0.75 -0.74 -3.49; Si 0.26 3.65 0.06; Mg 0.09 -3.58 0.87; Si -1.48 2.78 -2.21; O -2.52 1.62 -2.42; O 3.28 -2.13 0.68; Mg 3.02 2.29 -1.28"}}, "cell 5": {"energy_above_the_free_gas_eV": {"r²SCAN+rVV10": -1.58, "rev-vdW-DF2": -1.18, "PBE0-D3(BJ)": -1.57, "r²SCAN": -1.37}, "r²SCAN+rVV10": {"zero-point_energy_above_the_free_gas's_eV": 0.08, "gas's_wavenumbers_per_cm": [240, 270, 490, 700, 910, 1210, 1520, 1610, 3730], "gas's_bonds_Å": [0.972, 1.107], "nearest_contacts_Å": "H···O 1.29, O···Mg 2.11, O···Mg 2.17, H···O 2.42, H···O 2.55, H···Si 2.60", "gas's_Bader_charge": -0.07, "from_its_centre_to_the_untouched_film's_nearest_atom_Å": 1.61, "film's_largest_move_Å": "Mg 1.22", "film's_strain_energy_eV": 0.85, "part_of_that_which_stays_once_the_film_is_relaxed_without_the_gas_eV": 0.1, "film's_bonds_changed": {"broken": {"Mg–O": 4}, "made": {"Mg–O": 3}}, "gas's_atoms_from_its_centre_Å": "O 0.05 0.01 0.05; H -0.58 -0.73 0.06; H -0.21 0.61 -0.84", "film's_atoms_within_4_Å_of_that_centre": "Mg -0.26 0.80 1.98; Mg 1.95 -0.89 -0.51; O -0.41 1.34 -1.88; O -0.18 -1.13 2.41; O 2.22 0.68 -1.63; O 1.35 -2.69 -0.15; O 1.86 0.74 2.51; O 0.96 -1.13 -2.99; Si -1.41 -2.12 2.20; Mg 1.78 -1.20 2.60; O -2.44 1.37 1.94; O -2.72 -1.41 1.57; Mg 1.25 2.50 -2.01; O 3.15 -0.89 1.14; O -1.07 3.32 0.04; O 0.40 2.72 2.18; Si -1.71 1.44 -2.80; O -1.00 -3.28 1.09; Si 1.97 0.18 -3.12; Si 0.17 -3.74 0.07; O 2.05 3.15 -0.28; O -2.80 0.28 -2.58"}}}, "notes_on_the_results": {"doubts": ["The gas broke up or bonded to the film in 139 of the learned potential's 1178 relaxations to a site, and in r²SCAN+rVV10's runs at 1 of 11 sites. Those runs are left out. Many starts force it into tight places, so that share isn't a likelihood. Such a reaction could hold it more tightly, or carry it through in another form."]}, "run_times": ["r²SCAN+rVV10 relaxation and vibrations of the free gas, in VASP (3 atoms): 507 s on 16 vCPUs (Intel Xeon).", "single points in r²SCAN+rVV10, then rev-vdW-DF2, then r²SCAN, then PBE0-D3(BJ), in VASP, 16 runs (3 to 113 atoms): 158 to 1,736 s each on 16 vCPUs (AMD EPYC, Intel Xeon).", "r²SCAN+rVV10 relaxation of the film alone, in VASP, 13 runs (110 atoms): 108 to 710 s each on 16 vCPUs (AMD EPYC, Intel Xeon).", "the search for sites and paths with the learned potential PET-MAD-S 1.6, 5 runs (113 atoms): 9,824 to 10,900 s each on 16 vCPUs (AMD EPYC).", "r²SCAN+rVV10 relaxation of the gas at a site, in VASP, 11 runs (113 atoms): 152 to 595 s each on 16 vCPUs (AMD EPYC, Intel Xeon).", "r²SCAN+rVV10 search for the saddle at a top, in VASP, 45 runs (113 atoms): 295 to 4,028 s each on 16 vCPUs (AMD EPYC, Intel Xeon).", "r²SCAN+rVV10 relaxations from both sides of the highest top, in VASP, 5 runs (113 atoms): 1,265 to 1,628 s each on 16 vCPUs (AMD EPYC).", "single points in r²SCAN+rVV10, in VASP, 10 runs (110 atoms): 161 to 452 s each on 16 vCPUs (AMD EPYC, Intel Xeon).", "r²SCAN+rVV10 vibrations of the gas in the held film, in VASP, 10 runs (113 atoms): 717 to 1,502 s each on 16 vCPUs (AMD EPYC, Intel Xeon)."]}